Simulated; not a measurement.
{"formula": "C19H17N", "space_group": "P2_1", "property": "Bader charges", "method": {"name": "r²SCAN+rVV10, with Bader's analysis of the density", "program": "our DFT code", "known_error": "In our tests on over 100 crystals, our DFT code's and VASP's mean charges of an element differed by 0.01 e in the median, and by about 0.3 e at most, in perchlorates, where our DFT code's match a calculation with all the electrons."}, "notes": ["Sites are numbered by element in the order of the structure's list, and are given only where an element's atoms differ by 0.05 e or more.", "A Bader charge is not an oxidation state: in a salt it's usually smaller, and in an alloy it also counts how the atoms share the space.", "Our own script averages the atoms' charges, and gives any maximum of the density on a bond between two like atoms of a non-metal or metalloid to those atoms.", "The remaining notes are on the crystal's structure and ground state.", "In a crystal of molecules, the gap in r²SCAN+rVV10 was typically 35 to 45% narrower than by G₀W₀ in our tests."], "values": {"mean_charges_e": {"C": 0.02, "H": 0.05, "N": -1.23}, "charges_of_unlike_sites_e": {"C1": -0.03, "C2": -0.04, "C3": -0.06, "C4": -0.05, "C5": -0.06, "C6": -0.04, "C7": -0.01, "C8": -0.05, "C9": -0.04, "C10": -0.05, "C11": -0.04, "C12": 0.39, "C13": -0.05, "C14": -0.04, "C15": -0.05, "C16": -0.04, "C17": -0.05, "C18": -0.03, "C19": 0.74, "H1": 0.06, "H2": 0.02, "H3": 0.06, "H4": 0.06, "H5": 0.06, "H6": 0.01, "H7": 0.0, "H8": 0.05, "H9": 0.06, "H10": 0.02, "H11": 0.06, "H12": 0.08, "H13": 0.05, "H14": 0.05, "H15": 0.06, "H16": 0.06, "H17": 0.07}, "mean_basin_volumes_Å3": {"C": 10.8, "H": 6.6, "N": 16.1}}, "structure": {"cell": {"a": 7.96, "b": 7.621, "c": 11.265, "beta": 97.21}, "sites": [["C", "2a", 0.0474, 0, 0.3981], ["C", "2a", 0.0558, 0.8514, 0.321], ["C", "2a", 0.0954, 0.2982, 0.75], ["C", "2a", 0.1088, 0.588, 0.6002], ["C", "2a", 0.1069, 0.9124, -0.0002], ["C", "2a", 0.1521, 0.8532, 0.8911], ["C", "2a", 0.1729, 0.4415, 0.3157], ["C", "2a", 0.1943, 0.0543, 0.473], ["C", "2a", 0.2145, 0.7645, 0.3193], ["C", "2a", 0.2456, 0.3856, 0.7454], ["C", "2a", 0.2165, 0.0208, 0.0726], ["C", "2a", 0.2253, 0.6, 0.2452], ["C", "2a", 0.2527, 0.5316, 0.6695], ["C", "2a", 0.3028, 0.9074, 0.8533], ["C", "2a", 0.3449, 0.9683, 0.4694], ["C", "2a", 0.3549, 0.8255, 0.3913], ["C", "2a", 0.3713, 0.0688, 0.0374], ["C", "2a", 0.4145, 0.0149, 0.9265], ["C", "2a", 0.422, 0.5651, 0.1104], ["H", "2a", -0.0122, 0.8718, 0.0286], ["H", "2a", 0.0432, 0.4549, 0.3366], ["H", "2a", 0.0702, 0.7642, 0.8357], ["H", "2a", 0.0944, 0.1852, 0.8081], ["H", "2a", 0.113, 0.7003, 0.5415], ["H", "2a", 0.1394, 0.6123, 0.1613], ["H", "2a", 0.1831, 0.3211, 0.2647], ["H", "2a", 0.1832, 0.0639, 0.1583], ["H", "2a", 0.1853, 0.1642, 0.5332], ["H", "2a", 0.257, 0.4301, 0.3996], ["H", "2a", 0.3597, 0.3403, 0.7993], ["H", "2a", 0.3376, 0.8658, 0.7677], ["H", "2a", 0.3723, 0.598, 0.6653], ["H", "2a", 0.3218, 0.6005, 0.0378], ["H", "2a", 0.457, 1.0083, 0.5279], ["H", "2a", 0.4591, 0.1498, 0.0951], ["H", "2a", 0.4754, 0.7609, 0.3879], ["N", "2a", 0.3969, 0.5659, 0.2196]], "relaxed_in": "r²SCAN+rVV10", "starting_structure": "a measured one from the Crystallography Open Database"}, "ground_state": {"method": "r²SCAN+rVV10", "program": "our DFT code", "energy_above_hull_meV_per_atom": 158, "magnetic_order": "none"}, "notes_on_the_results": {"notes": ["The remaining notes are on the crystal's structure and ground state.", "Its volume ends 8% smaller than in the measured structure from which it began. The calculation leaves out thermal and zero-point expansion."]}, "run_times": {"this_property": ["Our DFT code, r²SCAN+rVV10 single point with Bader charges (74 atoms, 60 k-points): 51 s on 16 vCPUs (Intel Xeon)."]}}